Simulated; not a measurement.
{"formula": "SrLa6In5", "space_group": "Immm", "property": "electric field gradients and quadrupole couplings", "method": {"name": "r²SCAN", "program": "dft", "known_error": "In our tests on 74 crystals, none a known magnet or with a U, 83 quadrupole couplings lay typically 10% from the measured ones, but small ones can be far off, and in four salts with nearly degenerate d orbitals Fe's Mössbauer splittings were mostly 1.6 to 3 times too large."}, "notes": ["The gradients are for atoms at rest. Vzz is the tensor's principal value of largest size. A coupling is the size of eQVzz/h, for the isotope's tabulated quadrupole moment Q (Stone, IAEA, INDC(NDS)-0833, 2021). A site's number counts its element's sites in the structure's order.", "Spin–orbit coupling is left out, which can move the gradients at and beside In. In our tests it moved some heavy elements' by next to nothing, and Bi's in Bi₂Se₃ by over half.", "The gradients are those of the magnetic state, whose order, uneven filling of the orbitals or slight distortion can give a site a gradient or an asymmetry that the structure's symmetry forbids. Where it makes a site's atoms differ, the largest is given. An NQR line leaves out the hyperfine field of that order, which would split it."], "caution": "Some of these results are doubtful; see the notes after them.", "values": {"sites": {"Sr": {"Vzz_1e21_V_per_m2": -0.36, "asymmetry": 0.44, "isotope": "87Sr", "quadrupole_coupling_size_MHz": 2.62, "highest_NQR_line_MHz": 0.43}, "La1": {"Vzz_1e21_V_per_m2": 13.6, "asymmetry": 0.86, "isotope": "139La", "quadrupole_coupling_size_MHz": 67.5, "highest_NQR_line_MHz": 13.3}, "La2": {"Vzz_1e21_V_per_m2": 7.1, "asymmetry": 0.64, "isotope": "139La", "quadrupole_coupling_size_MHz": 35.4, "highest_NQR_line_MHz": 7.25}, "In1": {"Vzz_1e21_V_per_m2": 11.1, "asymmetry": 0.41, "Vzz_axis": "along c", "isotope": "115In", "quadrupole_coupling_size_MHz": 208, "highest_NQR_line_MHz": 34.2}, "In2": {"Vzz_1e21_V_per_m2": 7.64, "asymmetry": 0.35, "Vzz_axis": "along b", "isotope": "115In", "quadrupole_coupling_size_MHz": 143, "highest_NQR_line_MHz": 23.5}, "In3": {"Vzz_1e21_V_per_m2": 8.95, "asymmetry": 0.28, "Vzz_axis": "along b", "isotope": "115In", "quadrupole_coupling_size_MHz": 167, "highest_NQR_line_MHz": 27.7}}}, "structure": {"cell": {"a": 5.86, "b": 7.475, "c": 17.729}, "sites": [["Sr", "2a", 0, 0, 0], ["La", "4h", 0, 0.2119, 0.5], ["La", "8l", 0, 0.2596, 0.1798], ["In", "2d", 0.5, 0, 0.5], ["In", "4i", 0, 0, 0.3312], ["In", "4j", 0.5, 0, 0.1445]], "relaxed_in": "r²SCAN", "starting_structure": "a calculated one from the Alexandria database"}, "ground_state": {"method": "r²SCAN", "program": "dft", "energy_above_hull_meV_per_atom": 72, "magnetic_order": "ferromagnetic", "kind_of_order_is_decided_in_this_method": false}, "notes_on_the_results": {"notes": ["By Löwdin's projections, In1's p orbital along the axis of Vzz holds 0.70 electrons, and the two across it 0.82 each on average; In2's p orbital along the axis of Vzz holds 0.67 electrons, and the two across it 0.77 each on average; In3's p orbital along the axis of Vzz holds 0.66 electrons, and the two across it 0.82 each on average. These counts move charge from anions to cations, so they compare only between sites with like neighbours, and to about 0.03 electron. In our tests an imbalance of under 0.2 electron followed the gradient poorly.", "At Sr, La1 and La2, a coarser mesh of k-points may change the gradient by up to a quarter, or by 0.04 × 10²¹ V/m² where it is small.", "Where the asymmetry is near 1, Vzz's sign and axis say little.", "The remaining notes are on the crystal's structure and ground state.", "The magnetic order is undecided, since the lowest states are too close to rank with confidence. DFT often gives a metal weak moments that the real one lacks, so this one's may not be real."]}, "run_times": {"this_property": ["r²SCAN single point with electric field gradients, 2 runs (12 atoms, spin-polarised): 52 s (240 k-points) and 90 s (480 k-points) on 16 vCPUs (AMD EPYC).", "r²SCAN single point (12 atoms, 240 k-points, spin-polarised): 79 s on 16 vCPUs (AMD EPYC).", "Together these used 59 vCPU-minutes."]}}